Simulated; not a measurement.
{"material": "amorphous SiO₂/largely crystalline HfO₂ with an oxide layer of 50% Dy and 50% P", "family": "dipole layers between amorphous silica and largely crystalline hafnia", "design": {"dopant": "Dy", "codopant": "P", "share": 50}, "added_cations_1e14_per_cm2": {"Dy": 3.63, "P": 3.63}, "method": "Learned potentials made this structure. NEP89 quenched the two films, and PET-MAD relaxed them, and then, with every mass set to 25 u, melted the middle of the stack at 5000 K, held it at 3200 K for 4.5 ps, cooled it to 1400 K in 9 ps and then to 100 K, and relaxed it. r²SCAN in our DFT code at 500 eV (PAW, Γ point, dipole correction) then relaxed it for up to 12 steps, towards 0.12 eV/Å. Atoms tagged 0 stayed where the potentials put them, and those tagged 2 moved as one body. The undoped stacks' and crystalline oxides' values were calculated beforehand in our DFT code, with the same PAW files. A threshold shift is the vacuum step of a blank, which is the same stack with a layer of HfO₂, less this stack's. The learned potential is poor for open 4f shells, so it melted Y in place of Dy, and only the DFT relaxation tells the two apart. There Dy is trivalent, with its 4f electrons held in the core, so their levels are left out of the gap. In trials with P alone, no chain of bonds joined the silica to the hafnia in 3 of 16 cells. The shift of such a cell is that of two separate faces with the oxide between them, and not of a bonded gate stack.", "check_against_measurements": "This method missed its check: for six elements, differences between mean shifts were 0.32 V off, where 0.25 was allowed and predicting no change gives 0.44. That supports a large change's direction, and not its size. The other quantities are unchecked. Measured with Dy alone, in other stacks: about −0.25 V from a 1 nm cap, of which an unknown share reached the interface (Van Elshocht et al., Journal of Vacuum Science and Technology B 27, 209, 2009). No measured shift was compared for P.", "limits": "There is no silicon channel, gate metal or fixed charge, and the layer was put at the interface by hand. The potentials have no explicit long-range electrostatics. PET-MAD's energies favour large dipoles more than r²SCAN's do, so it probably exaggerates differences between layers. The slab's free faces can set its gap. The melt's height is fixed by an assumed volume for each oxide, which the added thickness mostly repeats.", "note": "This is one small glass. Its step scatters from glass to glass by 0.6 to 1.2 V, depending on the layer, so only the mean of many is a prediction. A state's shares are as our DFT code divides it among the atoms, and another division would give other shares.", "caution": "Some of these results are doubtful; see the notes after them.", "zero_of_the_shifts": "The blank only adds HfO₂ to HfO₂, which should shift nothing, yet its vacuum step lies 0.26 ± 0.05 V from that of the stack with no layer, for an unknown cause. So the zero of these shifts is unsure by about that much, and those from the blank were mostly more negative than the measured ones. This layer's mean shift is negative from the blank and positive from the stack with no layer, so the calculation doesn't show which way it moves a threshold.", "threshold_shift_of_all_cells_V": {"mean": -0.204, "standard_error": 0.08, "cells": 128, "mean_from_the_stack_with_no_layer": 0.061}, "r2SCAN": {"vacuum_step_hafnia_less_silica_eV": -3.207, "slab_gap_eV": 3.296, "highest_filled_state_shares": {"O": 0.95, "Si": 0.03, "Hf": 0.0, "Dy": 0.01, "P": 0.0}, "lowest_empty_state_shares": {"O": 0.39, "Si": 0.0, "Hf": 0.61, "Dy": 0.0, "P": 0.0}, "threshold_shift_V": 1.784, "largest_force_left_eV_per_angstrom": 0.503, "dopants": {"Dy": {"effective_coordination_number": 5.26, "oxygen_bond_angstrom": 2.241, "share_of_its_oxygens_on_Si": 0.16, "share_of_its_oxygens_on_Hf": 0.63}, "P": {"effective_coordination_number": 3.87, "oxygen_bond_angstrom": 1.547, "share_of_its_oxygens_on_Si": 0.0, "share_of_its_oxygens_on_Hf": 0.6}}, "Si_O_Si_bridges": 46, "oxygens_on_one_Si": 4, "O_O_bonds": 0}, "structure_from_the_learned_potentials": {"cell_angstrom": [10.5, 10.5, 30.0], "elements": "O O Si O O O O O O Si Si O Si Si Si O O O Si O O O Si O O O Si Si O O Si O O O Si O Si O O Si O O O O O Si O Si O Si Si O O Si Si Si O O O O O Si O O O O Si Si O O O O Hf Hf O Hf O O Hf O Hf O O Hf Hf O Hf O Hf O O O O O O Hf O O O O O Hf O Hf O O Hf Hf O O Hf O O O O O O O O O Hf O O O O Hf O O Hf Hf Hf O O Hf O Hf Hf O O O O O Hf O Dy O Dy O O O O P O O Dy O O O O O P P O P Dy O O O", "tags": "100001000111110101000100000111101001000111011101100111001001000100101010111212121111222121222211111122111121212122212122121122121111222222221122111111111111111111111111", "positions_angstrom": [[5.362, 4.262, 10.26], [2.27, 1.735, 8.465], [4.449, 5.534, 6.267], [8.019, 7.15, 5.274], [8.524, 3.012, 6.499], [9.986, 5.409, 10.409], [5.318, 6.712, 5.526], [0.569, 9.319, 8.714], [6.514, 10.289, 7.765], [3.028, 0.805, 9.576], [2.6, 7.353, 12.057], [5.744, 8.537, 9.692], [0.071, 2.776, 12.827], [2.561, 1.572, 12.284], [6.81, 8.898, 8.582], [9.384, 2.439, 13.839], [5.598, 1.404, 5.902], [8.325, 9.054, 9.207], [6.651, 0.181, 6.166], [6.735, 7.722, 7.472], [9.37, 0.597, 7.918], [3.922, 0.832, 12.763], [8.494, 4.187, 7.612], [1.124, 5.967, 8.39], [9.398, 8.479, 6.965], [2.342, 7.92, 7.243], [1.857, 1.486, 6.877], [9.421, 3.873, 10.279], [4.51, 1.144, 10.163], [1.482, 7.18, 10.842], [6.41, 3.794, 11.44], [7.057, 4.287, 8.312], [3.045, 5.805, 12.443], [2.818, 5.676, 6.173], [5.484, 4.293, 8.656], [0.888, 4.204, 12.928], [4.62, 2.615, 6.399], [8.17, 0.663, 5.73], [8.886, 5.684, 7.195], [5.431, 8.529, 11.273], [7.037, 0.253, 16.708], [6.315, 7.385, 11.959], [1.88, 10.378, 6.645], [3.86, 8.201, 11.451], [10.153, 2.77, 11.228], [0.997, 5.864, 9.998], [4.791, 5.529, 7.862], [2.258, 4.457, 12.052], [5.879, 10.021, 11.789], [1.972, 9.331, 7.878], [1.638, 6.504, 6.923], [7.896, 3.861, 10.81], [1.206, 1.606, 13.162], [6.346, 6.36, 13.231], [9.27, 1.555, 6.595], [6.573, 7.714, 5.852], [2.087, 0.889, 10.886], [0.367, 1.914, 6.318], [4.869, 4.063, 5.667], [6.106, 2.251, 11.917], [4.868, 2.918, 8.001], [9.285, 6.987, 6.313], [3.149, 9.836, 8.87], [6.283, 4.819, 12.673], [9.59, 3.572, 8.64], [6.321, 9.27, 5.38], [5.149, 0.962, 11.669], [9.541, 9.507, 8.221], [3.122, 3.104, 12.159], [3.066, 2.214, 6.08], [1.927, 4.621, 10.461], [0.346, 6.641, 5.922], [4.851, 4.312, 20.708], [8.689, 4.296, 20.577], [10.263, 0.475, 21.024], [3.248, 0.714, 23.188], [6.729, 0.29, 20.946], [8.498, 9.805, 22.71], [4.934, 9.541, 20.552], [6.746, 7.4, 24.723], [8.646, 7.409, 15.453], [4.758, 0.237, 18.953], [1.471, 6.031, 19.135], [8.434, 4.207, 17.281], [10.247, 5.961, 23.2], [3.244, 4.587, 24.673], [8.501, 3.296, 24.296], [9.557, 2.615, 16.944], [4.999, 8.548, 24.294], [2.245, 9.075, 16.496], [1.499, 7.077, 22.907], [4.996, 1.832, 22.903], [4.998, 7.079, 22.905], [3.246, 9.837, 24.656], [6.682, 8.239, 20.93], [8.496, 9.548, 20.608], [5.365, 2.607, 20.0], [7.938, 9.507, 14.858], [10.195, 5.758, 21.066], [8.426, 8.027, 19.142], [10.246, 7.399, 24.722], [3.248, 5.96, 23.2], [10.388, 8.447, 20.82], [1.485, 4.598, 20.61], [3.302, 0.465, 21.082], [8.704, 5.546, 18.983], [6.747, 5.964, 23.197], [3.586, 1.87, 19.04], [10.252, 2.147, 24.716], [2.83, 3.778, 17.647], [8.498, 8.551, 24.294], [4.992, 5.647, 19.296], [8.503, 4.556, 22.717], [1.502, 1.831, 22.898], [1.493, 9.803, 22.709], [3.012, 8.496, 20.348], [6.75, 9.843, 24.666], [0.141, 0.099, 16.754], [5.003, 9.804, 22.71], [10.252, 4.589, 24.674], [1.516, 9.918, 20.535], [3.248, 2.144, 24.723], [6.836, 5.385, 20.975], [5.113, 8.092, 18.976], [4.993, 4.553, 22.717], [4.997, 3.296, 24.298], [8.608, 0.183, 19.005], [6.748, 4.59, 24.668], [3.431, 6.876, 19.179], [6.715, 6.933, 19.446], [10.215, 7.134, 19.386], [3.233, 5.781, 21.07], [8.496, 7.08, 22.905], [10.25, 0.712, 23.19], [6.748, 2.15, 24.719], [1.498, 8.547, 24.294], [6.748, 0.714, 23.191], [3.25, 7.397, 24.726], [10.247, 9.841, 24.665], [8.499, 1.831, 22.903], [7.18, 8.118, 16.67], [1.798, 0.885, 19.056], [1.5, 3.296, 24.296], [1.498, 4.552, 22.714], [10.212, 1.576, 18.786], [10.499, 3.33, 20.21], [8.921, 1.156, 15.436], [5.33, 9.319, 15.438], [5.173, 6.689, 14.256], [7.814, 6.61, 13.914], [3.533, 6.236, 17.193], [0.8, 9.208, 16.904], [4.607, 4.265, 15.911], [9.118, 5.725, 16.325], [3.523, 7.687, 15.102], [2.325, 5.141, 15.407], [0.734, 8.79, 18.455], [6.431, 4.705, 17.571], [8.106, 3.011, 19.165], [5.148, 2.431, 17.481], [3.172, 4.815, 16.569], [5.763, 3.605, 16.712], [10.41, 8.198, 16.144], [6.742, 9.454, 15.91], [6.732, 1.248, 18.801], [2.996, 3.3, 20.388], [2.197, 8.021, 13.45], [7.016, 3.108, 15.951]]}, "structure_after_r2SCAN": {"cell_angstrom": [10.5, 10.5, 30.0], "elements": "O O Si O O O O O O Si Si O Si Si Si O O O Si O O O Si O O O Si Si O O Si O O O Si O Si O O Si O O O O O Si O Si O Si Si O O Si Si Si O O O O O Si O O O O Si Si O O O O Hf Hf O Hf O O Hf O Hf O O Hf Hf O Hf O Hf O O O O O O Hf O O O O O Hf O Hf O O Hf Hf O O Hf O O O O O O O O O Hf O O O O Hf O O Hf Hf Hf O O Hf O Hf Hf O O O O O Hf O Dy O Dy O O O O P O O Dy O O O O O P P O P Dy O O O", "tags": "100001000111110101000100000111101001000111011101100111001001000100101010111212121111222121222211111122111121212122212122121122121111222222221122111111111111111111111111", "positions_angstrom": [[5.375, 4.27, 10.267], [2.27, 1.735, 8.465], [4.449, 5.534, 6.267], [8.019, 7.15, 5.274], [8.524, 3.012, 6.499], [10.011, 5.399, 10.422], [5.318, 6.712, 5.526], [0.569, 9.319, 8.714], [6.514, 10.289, 7.765], [3.026, 0.802, 9.568], [2.63, 7.339, 12.047], [5.715, 8.574, 9.672], [0.097, 2.799, 12.768], [2.565, 1.568, 12.278], [6.81, 8.898, 8.582], [9.371, 2.511, 13.747], [5.598, 1.404, 5.902], [8.323, 9.05, 9.211], [6.651, 0.181, 6.166], [6.735, 7.722, 7.472], [9.37, 0.597, 7.918], [3.923, 0.826, 12.772], [8.494, 4.187, 7.612], [1.124, 5.967, 8.39], [9.398, 8.479, 6.965], [2.342, 7.92, 7.243], [1.857, 1.486, 6.877], [9.431, 3.873, 10.265], [4.507, 1.135, 10.17], [1.507, 7.162, 10.85], [6.422, 3.797, 11.438], [7.057, 4.287, 8.312], [3.066, 5.798, 12.459], [2.818, 5.676, 6.173], [5.484, 4.293, 8.656], [0.91, 4.219, 12.898], [4.62, 2.615, 6.399], [8.17, 0.663, 5.73], [8.886, 5.684, 7.195], [5.453, 8.535, 11.247], [7.057, 0.305, 16.744], [6.376, 7.382, 11.873], [1.88, 10.378, 6.645], [3.9, 8.182, 11.471], [10.199, 2.765, 11.178], [1.018, 5.853, 9.99], [4.791, 5.529, 7.862], [2.286, 4.456, 12.033], [5.883, 10.018, 11.812], [1.972, 9.331, 7.878], [1.638, 6.504, 6.923], [7.917, 3.849, 10.832], [1.206, 1.62, 13.154], [6.373, 6.392, 13.162], [9.27, 1.555, 6.595], [6.573, 7.714, 5.852], [2.092, 0.875, 10.89], [0.367, 1.914, 6.318], [4.869, 4.063, 5.667], [6.097, 2.256, 11.92], [4.868, 2.918, 8.001], [9.285, 6.987, 6.313], [3.149, 9.836, 8.87], [6.305, 4.832, 12.679], [9.59, 3.572, 8.64], [6.321, 9.27, 5.38], [5.148, 0.961, 11.665], [9.541, 9.507, 8.221], [3.134, 3.095, 12.15], [3.066, 2.214, 6.08], [1.97, 4.623, 10.446], [0.346, 6.641, 5.922], [4.993, 4.736, 20.477], [8.777, 4.712, 20.352], [10.384, 0.839, 20.822], [3.363, 1.065, 22.972], [6.85, 0.675, 20.769], [8.613, 10.157, 22.494], [5.001, 9.868, 20.339], [6.862, 7.752, 24.507], [8.71, 7.549, 15.315], [4.855, 0.597, 18.818], [1.574, 6.402, 18.922], [8.393, 4.427, 17.096], [10.362, 6.313, 22.984], [3.359, 4.938, 24.457], [8.616, 3.648, 24.08], [9.473, 2.816, 16.776], [5.114, 8.9, 24.078], [2.259, 9.322, 16.292], [1.614, 7.429, 22.691], [5.111, 2.183, 22.687], [5.113, 7.431, 22.689], [3.361, 10.189, 24.44], [6.756, 8.628, 20.617], [8.611, 9.909, 20.404], [5.48, 3.023, 19.786], [7.918, 9.57, 14.865], [10.308, 6.122, 20.849], [8.57, 8.421, 18.949], [10.361, 7.751, 24.506], [3.363, 6.312, 22.984], [10.488, 8.788, 20.64], [1.617, 4.94, 20.379], [3.393, 0.81, 20.889], [8.74, 5.915, 18.738], [6.862, 6.315, 22.981], [3.674, 2.246, 18.938], [10.367, 2.498, 24.5], [3.046, 4.072, 17.798], [8.613, 8.902, 24.078], [5.116, 6.058, 19.027], [8.618, 4.907, 22.501], [1.617, 2.182, 22.682], [1.608, 10.154, 22.493], [3.12, 8.834, 20.137], [6.865, 10.194, 24.45], [0.169, 0.355, 16.548], [5.118, 10.155, 22.494], [10.368, 4.941, 24.458], [1.614, 10.256, 20.315], [3.363, 2.495, 24.507], [6.937, 5.782, 20.762], [5.159, 8.485, 18.676], [5.108, 4.905, 22.501], [5.112, 3.648, 24.082], [8.727, 0.561, 18.838], [6.863, 4.941, 24.452], [3.521, 7.231, 18.908], [6.808, 7.378, 19.075], [10.317, 7.494, 19.176], [3.362, 6.163, 20.822], [8.611, 7.432, 22.689], [10.365, 1.063, 22.974], [6.863, 2.501, 24.503], [1.613, 8.898, 24.078], [6.863, 1.066, 22.975], [3.365, 7.749, 24.51], [10.362, 10.192, 24.449], [8.614, 2.182, 22.687], [7.196, 8.146, 16.673], [1.897, 1.244, 18.868], [1.616, 3.647, 24.08], [1.613, 4.903, 22.498], [10.323, 1.939, 18.607], [10.607, 3.735, 19.939], [8.887, 1.291, 15.342], [5.356, 9.429, 15.469], [5.22, 6.802, 14.189], [7.837, 6.681, 13.86], [3.511, 6.435, 16.893], [0.844, 9.487, 16.769], [4.515, 4.38, 15.726], [9.195, 5.893, 16.167], [3.654, 7.976, 14.99], [2.028, 4.884, 15.549], [0.867, 9.196, 18.347], [6.389, 4.85, 17.317], [8.188, 3.37, 19.014], [5.164, 2.57, 17.264], [3.142, 4.933, 16.499], [5.734, 3.738, 16.462], [10.399, 8.388, 16.218], [6.765, 9.528, 15.947], [6.82, 1.596, 18.662], [3.13, 3.635, 20.377], [2.222, 8.048, 13.422], [6.977, 3.242, 15.696]]}, "notes_on_the_results": {"known_limit": "Where our DFT code holds a lanthanide's 4f shell in the core, it uses pslibrary's PAW files with an added f projector. That projector was set by agreement with VASP, so a repeat in VASP isn't wholly independent. "}, "run_times": ["melt and quench of 2 cells with the learned potential PET-MAD, 64 runs (168 atoms): 2,572 to 6,268 s each on 4 vCPUs (AMD EPYC, Intel Xeon).", "r²SCAN relaxation in our DFT code, 128 runs (168 atoms): 143 to 1,090 s each on 16 vCPUs (AMD EPYC, Intel Xeon).", "HSE06 single point in our DFT code, 4 runs (168 atoms): 658 to 1,428 s each on 16 vCPUs (AMD EPYC, Intel Xeon)."]}